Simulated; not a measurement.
{"formula": "TiTa3N4", "space_group": "Pm-3m", "property": "core-level shift in X-ray photoemission", "of": {"line": "N 1s", "reference": "TiN, in space group 225"}, "method": {"name": "r²SCAN without spin–orbit coupling, with a core electron lifted to the Fermi level on one atom in a supercell of 64 atoms, and the valence electrons relaxed (ΔSCF). Our own script subtracts the reference crystal's result", "program": "VASP 6.6.1", "known_error": "In our tests on 43 lines of metals it missed the measured shifts by 0.3 eV on average, and Pd's and Pt's in intermetallics were about 0.6 too high."}, "notes": ["The sites of N are numbered as the structure lists them, and a value without a site is the mean over its atoms.", "A positive shift is a higher binding energy than the reference's. The initial-state part is from the level's depth in the ground state, and the screening part is positive where the hole is screened less well than in the reference. Satellites, vibrations and surfaces are left out.", "The level's depth is from the crystal's own cell, and the screening part from two runs of the supercell with the same settings, with the hole and without. There the hole's atom is a species of its own, and the others may have softer PAW files.", "The reference was calculated at its measured structure."], "structure": {"cell": {"a": 4.361}, "sites": [["Ti", "1a", 0, 0, 0], ["Ta", "3c", 0, 0.5, 0.5], ["N", "1b", 0.5, 0.5, 0.5], ["N", "3d", 0.5, 0, 0]], "relaxed_in": "r²SCAN", "starting_structure": "an ordered model of a disordered alloy, made by putting other elements into a structure from the Materials Project or the Crystallography Open Database and relaxing it with the learned potential PET-OMat"}, "values": {"binding_energy_from_the_fermi_level_eV": 398.17, "binding_energy_shift_eV": 1.0, "initial_state_part_eV": 1.04, "screening_part_eV": -0.04, "binding_energy_from_the_fermi_level_by_site_eV": {"N1": 398.46, "N2": 398.07}, "binding_energy_shift_by_site_eV": {"N1": 1.29, "N2": 0.9}, "initial_state_part_by_site_eV": {"N1": 1.31, "N2": 0.95}, "screening_part_by_site_eV": {"N1": -0.02, "N2": -0.05}, "counted_from": "the Fermi level", "reference_counted_from": "the Fermi level"}, "ground_state": {"method": "r²SCAN", "program": "our DFT code", "energy_above_hull_meV_per_atom": 265, "magnetic_order": "none"}, "run_times": {"this_property": ["VASP, r²SCAN ground state with its core levels, 2 runs: 46 s (2 atoms, 22×22×22 k-mesh) and 48 s (8 atoms, 1,024 k-points) on 16 vCPUs (AMD EPYC).", "VASP, r²SCAN ΔSCF core-level binding energy from a ground state and a core-hole run, 3 runs: from 4.8 min to 12 min (both of those: 64 atoms, 32 k-points) on 16 vCPUs, summing to 23 min.", "Together these used 6.5 vCPU-hours.", "Its runs, timed or not, include those on its reference."]}}